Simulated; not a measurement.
{"fragment": "SiClF2", "formula": "SiClF2", "face": "hexagonal MoSi₂(10-11)", "about": "Part of a network of reactions for the thermal atomic layer deposition of MoSi2 on itself. The slab was cut from the crystal at rev-vdW-DF2's lattice (a = 4.612, c = 6.600 Å), and is 6.8 Å thick, with its lowest 45% of atoms held and Si outermost. In rev-vdW-DF2 it had the lowest surface energy, by only 0.7%, of 24 endings of 6 low-index faces that aren't polar, each in its smallest cell, at chemical potentials midway between those of the film's equilibria with its two neighbouring solids. In rev-vdW-DF2's tests of this slab with Cl, CO and an adatom, a finer k-mesh than the energies' moved an energy of adsorption by up to 0.02 eV (1.5%), a wider cell (where the site was the same) by 0.02 eV (1.3%), and more held layers by 0.03 eV (2.0%), where the percentages are of those energies' mean size. The solid MoSi2 of a cycle's reactions is the usual form, against which this one's static energy is +0.028 eV an atom in rev-vdW-DF2. The film is taken to be this form of the crystal, though it may grow in another, or be amorphous.", "method": "Plane-wave PAW DFT. rev-vdW-DF2 made the structures and vibrations, from starts that learned potentials proposed, and r²SCAN+rVV10, optB88-vdW and RPBE are single points on those structures. optB88-vdW is close kin to rev-vdW-DF2, so their agreement shows little, and RPBE has no dispersion, so it binds large fragments too weakly. A star marks what is adsorbed. Each fragment is alone in its cell on a clean face, where a film that grows is crowded and rough. Energies are electronic, with no zero-point energy unless they say so. The slab is Mo18Si42, with its lowest 27 atoms held, in a cell of 1.07 nm² by 22.5 Å, with a dipole correction. Its k-mesh is 2×2 shifted for structures and 3×3 for energies, which are extrapolated from a Gaussian smearing of 0.2 eV. Each energy had a search for lower electronic states. rev-vdW-DF2's also tested for a magnet, and the other methods have spin only where it found one. Free molecules and solids were relaxed in rev-vdW-DF2 too, in cells and meshes of their own, and each method has one cutoff for them and the slab. Atoms count as bonded within 1.22 times the sum of their covalent radii plus 0.1 Å, and hollows of different stacking aren't told apart. Wavenumbers are with the slab held still, so by the reduced mass the stretch of a bond to one of its atoms is too low, by up to about half where that atom is much the lighter.", "search": "The learned potential PET-MAD relaxed 112 starts, which were made by docking it at random sites. It then tried 64 changes to the lowest. Another learned potential relaxed 144 more starts. DFT relaxed 5 of the proposed structures.", "known_errors": ["Against 9 binding energies of H, O and small molecules on Ru, Rh and Ir, derived from measurements, the mean absolute error was 0.33 eV (29% of the mean size) in rev-vdW-DF2, 0.49 (43%) in r²SCAN+rVV10, 0.33 (29%) in optB88-vdW and 0.29 (25%) in RPBE. In rev-vdW-DF2, all of them were too strong. RPBE's error is mostly that of NH₃ and two alkanes, which it binds too weakly or not at all. In rev-vdW-DF2, 7 differences between them of over 0.2 eV (0.61 on average) were 25% off, and 100% had the right sign. So rev-vdW-DF2 missed our pass mark (0.2 eV and 25%, with differences under 50% off and 85% right in sign). Trends between faces are barely tested. No measured case had a halogen, a precursor or a large ligand, or was on Mo or a compound.", "A random 75 early fragments were searched again, about three times as hard and from another seed. In rev-vdW-DF2 that found a state over 0.1 eV lower (3% of a mean formation energy) in 6 of them, by at most 0.8 eV. The larger ones among them had had about 50 to 65 starts on PET-MAD, where later ones have 112."], "first_starts_that_became_something_else_on_PET-MAD": {"SiF2* + Cl*": 19, "SiClF* + F*": 11}, "formation_energy_eV": {"reaction": "2 HF(g) + SiH4(g) + HCl(g) → SiClF2* + 3.5 H2(g)", "rev-vdW-DF2": -4.01, "r²SCAN+rVV10": -4.24, "optB88-vdW": -4.13, "RPBE": -2.94, "range": "1.30 eV, 34% of their mean size (0.23 eV without RPBE)", "signs": "agree"}, "in_rev-vdW-DF2": {"bonded": "Si to 1 Mo", "bonds_to_the_slab_Å": {"Si2–Mo(s)": [2.56]}, "own_bonds_Å": {"F1–Si2": 1.64, "Si2–F3": 1.61, "Si2–Cl4": 2.12}, "bader_charge_e": -0.39, "bader_charges_e": {"F1": -0.87, "Si2": 2.07, "F3": -0.86, "Cl4": -0.73}, "work_function_eV": {"clean": 5.07, "with_it": 5.69}, "d_band_centre_of_the_bonded_atoms_when_clean_eV": -0.1, "largest_move_of_a_slab_atom_Å": 0.14, "wavenumbers_cm-1": "40 44 57 122 163 167 224 271 357 441 736 825", "poses_and_their_eV_above_it_on_the_structures_mesh": [["Si to 1 Mo", 0.0], ["Si to 1 Mo", 0.03], ["F to 1 Si; Si to 1 Mo and 1 Si", 0.05], ["Si to 1 Si", 0.16]], "structure_Å": "F1 0.00 0.00 1.98; Si2 -1.50 -0.32 1.39; F3 -2.43 0.55 2.38; Cl4 -1.68 -2.28 2.18; Mo(s) -1.73 0.14 -1.12"}, "doubts": ["Some of these results are doubtful; see the notes after them."], "notes_on_the_results": {"doubts": ["In DFT 1 of its 5 starts didn't stay whole, and the lowest of those became SiF2* + Cl*, so this minimum may be a high and short-lived one, whose energy is no guide to how strongly the face binds it."]}, "run_times": ["a search for a fragment's poses with the learned potential PET-MAD (64 atoms): 334 s on 16 vCPUs (AMD EPYC).", "relaxations with a learned potential, and not DFT (64 atoms): 17 s on one shared H100.", "rev-vdW-DF2 relaxation of a slab, 6 runs (60 to 64 atoms): 35 to 133 s each on 16 vCPUs (AMD EPYC, Intel Xeon).", "rev-vdW-DF2 single point on a slab, with a search for lower electronic states, 3 runs (60 to 64 atoms): 17 to 357 s each on 16 vCPUs (AMD EPYC, Intel Xeon).", "r²SCAN+rVV10 single point on a slab, with a search for lower electronic states, 2 runs (60 to 64 atoms): 61 to 139 s each on 16 vCPUs (AMD EPYC, Intel Xeon).", "optB88-vdW single point on a slab, with a search for lower electronic states, 2 runs (60 to 64 atoms): 65 to 101 s each on 16 vCPUs (Intel Xeon).", "RPBE single point on a slab, with a search for lower electronic states, 2 runs (60 to 64 atoms): 20 to 34 s each on 16 vCPUs (AMD EPYC, Intel Xeon).", "rev-vdW-DF2 force constants of an adsorbate by finite differences in the DFT code (64 atoms): 230 s on 16 vCPUs (AMD EPYC)."]}